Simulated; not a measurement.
{"formula": "MgZr2Ir2", "space_group": "Immm", "property": "Mössbauer parameters", "of": {"nucleus": "193Ir"}, "method": {"name": "r²SCAN", "program": "dft", "known_error": "These runs use's own PAW data, which differ from the ground state's."}, "notes": ["Spin–orbit coupling is left out, which can move the gradients at and beside Ir. In our tests it moved some heavy elements' by next to nothing, and Bi's in Bi₂Se₃ by over half.", "Where the asymmetry is near 1, the signs and Vzz's axis say little."], "structure": {"cell": {"a": 4.343, "b": 5.677, "c": 7.526}, "sites": [["Mg", "2a", 0, 0, 0], ["Zr", "4j", 0.5, 0, 0.3001], ["Ir", "4h", 0, 0.2338, 0.5]], "relaxed_in": "r²SCAN", "starting_structure": "a calculated one from the Alexandria database"}, "values": {"sites": {"Ir": {"isomer_shift_mm_per_s": 1.65, "quadrupole_splitting_mm_per_s": 4.54, "Vzz_1e21_V_per_m2": 25.8, "asymmetry": 0.94, "Vzz_axis": "along c"}}}, "ground_state": {"method": "r²SCAN", "program": "dft", "energy_above_hull_meV_per_atom": 50, "magnetic_order": "none"}, "notes_on_the_results": {"notes": ["The parameters are for atoms at rest. Velocities are for the γ ray of 73 keV. The splitting has the sign of eQVzz, for the ground level's tabulated quadrupole moment Q of +751 mb (Stone, IAEA, INDC(NDS)-0833, 2021).", "By Löwdin's projections in the DFT code, Ir's d orbitals hold 8.15 electrons, and dxy + dx²−y² − (dxz + dyz)/2 − dz² is +0.01, with z along the axis of Vzz. These counts move charge from anions to cations, so they compare only between sites with like neighbours, and to about 0.03 electron. A positive imbalance makes Vzz more positive, but uneven p orbitals, which aren't counted, often outweigh it.", "The isomer shift is against Ir metal, from the density at the nucleus by a straight line that is fitted to the measured shifts of 7 sites. So few sites make the known error itself unsure, and five of them are complex ions, which we calculated in salts of our own choice."]}, "run_times": {"this_property": ["r²SCAN single point with electric field gradients (5 atoms, 4,800 k-points): 2.0 min on 4 vCPUs (Intel Xeon).", "r²SCAN single point with electric field gradients on a coarser k-mesh as a check (5 atoms, 2,025 k-points): 22 s on 4 vCPUs (Intel Xeon).", "r²SCAN single point (5 atoms, 1,152 k-points): 38 s on 4 vCPUs (Intel Xeon).", "Together these used 12 vCPU-minutes."]}}